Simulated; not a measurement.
{"formula": "Ag3GeF8", "space_group": "C222", "property": "magnetic ground state among collinear orders", "method": {"name": "r²SCAN", "program": "dft", "known_error": "On oxides and halides that come out as metals without a U in our tests, it told rightly whether a magnet has a net moment or is an antiferromagnet in 25 of 44, and gave moments to 32 of 38 that have no magnetic order. Its competing phases and elements may have used any of our builds. Put on one zero, their energies agreed within 0.13 meV per atom in nine of ten, but about one magnetic run in fifty ended in another state."}, "notes": ["The moments are spins alone, and a site's is that within a sphere whose radius is about 0.4 of its atom's shortest bond.", "A label such as Ag1 counts that element's sites, in the structure's order.", "Without a U, r²SCAN can turn an insulating oxide or halide with moments into a metal.", "r²SCAN can give a metal moments that are too large, or that the real one lacks, and can choose the wrong order."], "caution": "Some of these results are doubtful; see the notes after them.", "values": {"magnetic_order": "ferromagnetic", "kind_of_order_is_decided_in_this_method": false, "net_moment_μB_per_formula_unit": 1.0, "magnetisation_T": 0.058, "site_moments_μB": {"Ag1": 0.24, "Ag2": 0.2, "F1": 0.13}, "spin_polarisation_at_fermi_level_percent": -97, "whole_band_gap_of_the_insulating_spin_eV": 2.4, "list_of_orders": [{"order": "parallel spins", "energy_meV_per_magnetic_atom": 0}, {"order": "spins opposed in none of the Ag1–Ag2 pairs at 3.43 Å, all of the Ag2–Ag2 pairs at 4.46 Å, none of the Ag1–Ag2 pairs at 5.22 Å and none of the Ag1–Ag1 pairs at 6.01 Å", "energy_meV_per_magnetic_atom": 0.0}, {"order": "spins opposed in half of the Ag1–Ag2 pairs at 3.43 Å, all of the Ag2–Ag2 pairs at 4.46 Å, half of the Ag1–Ag2 pairs at 5.22 Å and all of the Ag1–Ag1 pairs at 6.01 Å", "energy_meV_per_magnetic_atom": 3.8}]}, "structure": {"cell": {"a": 5.557, "b": 10.67, "c": 6.798}, "sites": [["Ag", "2a", 0, 0, 0], ["Ag", "4k", 0.25, 0.25, 0.7567], ["Ge", "2d", 0, 0, 0.5], ["F", "4g", 0, 0.202, 0], ["F", "4h", 0, 0.1726, 0.5], ["F", "8l", 0.2267, 0.0054, 0.6876]], "relaxed_in": "r²SCAN", "starting_structure": "a calculated one from the Alexandria database"}, "ground_state": {"method": "r²SCAN", "program": "dft", "energy_above_hull_meV_per_atom": 61}, "notes_on_the_results": {"notes": ["By their coarse meshes of k-points, the list's energies can be several meV off.", "The polarisation is averaged over about 0.1 eV, and is negative since it favours the minority spin.", "In a separate calculation of its elastic constants at 0 K, a strain lowered the structure's energy, so it came out mechanically unstable. These values are for it undistorted.", "The magnetic order is undecided, since the lowest states are too close to rank with confidence. One of them has opposed spins and no net moment, and the values are for another. The pairs that F bridges at over 140° are Ag–F–Ag at 4.32 Å (153°).", "No state is clearly lower than this one, of those found from 11 collinear starts. The list's distances and energies, per Ag, are from rougher runs with fewer k-points, on the structure relaxed from parallel spins. With the full k-points, and relaxed only where that promised a gain, the best other state lies 0.3 meV per Ag lower. That is so slight that parallel spins are shown by convention. The list leaves out further states, from +3.8 up.", "The ground state's Fermi level lies about 0.5 eV below a gap of about 1.8 eV, with 1 hole between them for every 12 atoms. It is a half-metal, with its gap in the majority spin."]}}